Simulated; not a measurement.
{"subject": "Si with Sb on 1.85% of the Si sites (9.2×10²⁰ cm⁻³)", "series": ["Dopants on 1.85% of the Si sites of Si (9.2×10²⁰ cm⁻³)", "Sb in Si"], "host": {"name": "Si", "space_group": "Fd-3m", "conventional_vectors_ang": {"a": [5.444, 0.0, 0.0], "b": [0.0, 5.444, 0.0], "c": [0.0, 0.0, 5.444]}, "about": "Its lattice was relaxed beforehand in our DFT code, with r²SCAN.", "conduction_edge_at": "0.83 of the way from Γ to X", "valence_edge_at": "Γ"}, "cell": {"about": "One neutral dopant in a periodic cell with the undoped lattice, so the dopants form an ordered array, all of them substitutional, with no pairs, clusters or compensating defects. It doesn't show whether so much can be dissolved, or how much of it would be active in a real sample. In particular, one neutral dopant can't form a negative DX centre by taking another's electron.", "formula": "Si53Sb", "nearest_dopants_apart_ang": 11.5, "vectors_ang": [[0.0, 8.167, 8.167], [8.167, 0.0, 8.167], [8.167, 8.167, 0.0]]}, "structure": {"method": "r²SCAN in VASP 6.6.1 (our patched build), on a k-mesh of 3×3×3, through Γ, with our own optimiser. PBEsol first relaxed 6 starts with no symmetry in a cell of 64 atoms: the dopant on its site, with its neighbours moved out or in, with a bond broken in either of two ways, and shaken. r²SCAN then relaxed the lowest few there, each with the symmetry that it nearly had, and the best once more with no symmetry and a bond stretched. The lowest, and up to three others that might be lower at this concentration, were then relaxed in this cell. A form with less symmetry is taken only if it's lower by about 0.03 eV. In r²SCAN, a dopant whose valence differs from the replaced atom's began with a moment, and unless one is given lost it, or was lower without it. A hybrid's own relaxation, which wasn't run, might trap a carrier that this leaves free.", "site": "Si site, beside 4 Si", "point_group": "-43m", "keeps_the_site's_symmetry": true, "dopant's_move_ang": 0.0, "bonds_ang": ["Si 2.551", "Si 2.551", "Si 2.551", "Si 2.551"], "the_replaced_atom's_bonds_ang": ["Si 2.357", "Si 2.357", "Si 2.357", "Si 2.357"], "atoms_near_the_dopant_ang": ["Sb 0.000 0.000 0.000", "Si -1.473 1.473 1.473", "Si 1.473 -1.473 1.473", "Si -1.473 -1.473 -1.473", "Si 1.473 1.473 -1.473", "Si 2.747 2.746 0.016", "Si -2.746 -2.746 0.016", "Si 2.747 0.016 2.746", "Si -0.016 -2.746 2.746", "Si -2.746 0.016 -2.747", "Si -0.016 2.747 -2.747", "Si 0.016 2.746 2.746", "Si -2.746 -0.016 2.746", "Si -2.746 2.747 -0.016", "Si 0.016 -2.746 -2.747", "Si 2.747 -0.016 -2.747", "Si 2.747 -2.746 -0.016"]}, "lattice_strain": {"method": "r²SCAN in VASP 6.6.1 (our patched build): the doped cell's stress, less the undoped cell's and corrected for the plane waves' cutoff and the forces left on its atoms, over the host's stiffness. This is the strain that would free the cell, to first order, averaged over the dopant's orientations. It includes the free carriers' own effect. The bands below are at the undoped lattice, and the gap's further change is the undoped host's under this strain, in r²SCAN.", "known_error": "Against measured lattices, for 17 dopants in Si, Ge, diamond, GaAs, GaSb and two oxides, the median error in the strain over the dopants' density was 0.25 Å³, or 9%, with every sign right, which passed our check. In those oxides, Nb's in SrTiO₃ was 1% too large, and Sn's in In₂O₃ 37% too small. It has no layered host.", "mean_linear_strain_percent": 0.294, "linear_strain_over_the_dopants'_density_ang3": 3.2, "gap's_further_change_eV": 0.015}, "bands": {"method": "Each method is a self-consistent run in VASP 6.6.1 (our patched build) on the structure above, with a Gaussian smearing of 0.08 eV and no spin–orbit coupling. Our own script unfolds its orbitals by projecting them on the host's Bloch states. A doped cell's band edge is where most of the weight of the host's edge state has gone, so the dopant's own states may lie in the gap beyond it. Where the dopant splits degenerate states, an edge or valley is the mean of those that fold onto one k-point of the cell. Changes are from the same cell with no dopant, and an edge's own shift is against the mean potential at the cores of the host's atoms beyond the dopant's neighbours. A share on an atom is that of the weight within all the atoms' spheres. Carriers count as free where over half of their orbital (or 35%, if that gives a whole number of them) lies on the host's few states nearest the edge, or nearly all on its nearest dozen, and the edge itself holds some. Two filled orbitals that share one such state evenly count as one. The plane waves reach 330 eV, with the PAW files Sb_GW and Si_GW. The undoped host's Fermi surface for that many carriers comes from fine k-meshes of its primitive cell, in the same method, at 0 K, and gives the rigid bands' values. The unfolded band's shift and slope at 4 pairs of k-points then give the values with the dopant, and those with the same carriers in a uniform background in its place. Those points lie away from the array's Bragg planes, on HSE06's surface for the nearest of 0.5, 1, 2 or 3 carriers in the cell. An ordered array also slows an orbital just by mixing in the host's states that it folds nearby, as a random alloy wouldn't. So the slope is divided by that which the same mixture of up to 14 of the nearest would have in the rigid bands. The Fermi level and the edges keep the array's repulsion between those states, except among nearly level ones, whose mean is taken. The optical mass is ne²/ε₀ωp², with ωp unscreened, so a measured plasma edge lies lower by about √ε∞. It has no enhancement by phonons. None of these functionals has the carriers' dynamical screening, which narrows a real doped crystal's gap, and only the hybrid has part of their exchange. The array folds host states near the conduction edge onto each other, and the dopant's self-consistent potential mixes them. The scattering potential is the root-mean-square matrix element between those that first become nearly level, about 0.14 eV from the edge and 1.09 Å⁻¹ apart, times the cell's volume. Where a second band is nearly level at the same wavevector, the mean includes the element with it too, which may be zero by symmetry. In the Born approximation the rate of scattering between them goes as its square. It isn't a mobility, and says nothing of scattering between other states. It's left out where the dopant mixes them strongly with further levels.", "known_error": "The masses missed our check against measured plasma energies: for 10 pairs of host and dopant, HSE06's median error was 32%, and the meta-GGAs' 19 to 34%. In HSE06, Mo in In₂O₃ got no mass, and counts as a miss. P in Ge was within 1%, Sn in In₂O₃ about 10% too light, C in GaAs 45% too heavy, and Nb in SrTiO₃ 65% too light. Two labs' masses for Al in ZnO themselves differ by a factor of 1.8. The rise of the absorption edge, or of the Fermi level over the valence edge, missed our check: for 10 donors in oxides and GaN, HSE06's was always above the measured one, by a median of 0.24 eV, or 82%, and the meta-GGAs' by 0.23 to 0.29 eV. It had the right order in 39 of the 41 pairs of one lab's samples that differ by over 0.05 eV. The gap's narrowing by carriers missed our check: for Si in β-Ga₂O₃ and Zn in GaAs, HSE06 gave only about 12% of that inferred from measurements, and the meta-GGAs about 5%. In our tests on F in ZnO and Al in Si, a cutoff of 620 eV with finer grids moved the meta-GGAs' change of gap, Fermi level and mass by at most 1%. For Al in 54 atoms of Si, a finer k-mesh moved HSE06's by 3%, 1% and under 1%. The array's shape matters. For 147 dopants in two shapes of cell, scaled to one concentration, r²SCAN's change of gap differed by a median of 0.012 eV (28% of it), and for one in ten by over 0.04 eV, or more than its own size. Between two shapes of cell, for 120 donors and acceptors in r²SCAN, the dopant's effect on the Fermi level differed by a median of 0.006 eV (2% of its depth), and for one in ten by over 0.04 eV (9%). Its effect on the mass differed by under 4% of the mass for nine in ten.", "HSE06, a screened hybrid": {"k_mesh": "2×2×2, through Γ", "spin": "It was run without spin.", "outcome": "Each dopant gives 1 free electron to the host's conduction band, or 9.2×10²⁰ cm⁻³.", "undoped_gap_eV": 1.149, "gap_change_eV": -0.042, "conduction_edge": {"shift_eV": -0.086, "weight_kept_percent": 98, "on_the_dopant_percent": 5.0}, "valence_edge": {"shift_eV": -0.044, "weight_kept_percent": 99, "on_the_dopant_percent": 4.1}, "free_electrons": {"with_the_dopant": {"fermi_level_above_the_conduction_edge_eV": 0.269, "fermi_level_above_the_valence_edge_eV": 1.376, "optical_mass_in_electron_masses": 0.35, "unscreened_plasma_energy_eV": 1.9}, "undoped_in_a_uniform_background": {"gap_change_eV": -0.031, "fermi_level_above_the_conduction_edge_eV": 0.269, "optical_mass_in_electron_masses": 0.349, "unscreened_plasma_energy_eV": 1.9}, "undoped_with_rigid_bands": {"fermi_level_above_the_conduction_edge_eV": 0.267, "optical_mass_in_electron_masses": 0.352, "unscreened_plasma_energy_eV": 1.9, "states_at_the_fermi_level_per_eV_cm3": 6.2e+21}}, "band_at_the_fermi_surface": {"slope_over_the_undoped_band's": 1.01, "at_each_pair_of_k_points": [1.01, 1.01, 1.01, 1.01], "with_only_the_seven_nearest_put_down_to_the_array": 1.01, "with_the_array's_own_slowing": 0.99, "weight_kept_percent": 98, "on_the_dopant_percent": 5.3, "mostly_in_its_shell": "s", "on_the_replaced_atom_when_undoped_percent": 1.9}, "scattering_potential_for_electrons_eV_ang3": 27.0}, "r²SCAN, a meta-GGA": {"k_mesh": "6×6×6, through Γ", "spin": "It was run without spin.", "outcome": "Each dopant gives 1 free electron to the host's conduction band, or 9.2×10²⁰ cm⁻³.", "undoped_gap_eV": 0.779, "gap_change_eV": -0.019, "conduction_edge": {"shift_eV": -0.066, "weight_kept_percent": 99, "on_the_dopant_percent": 4.8}, "valence_edge": {"shift_eV": -0.047, "weight_kept_percent": 99, "on_the_dopant_percent": 3.9}, "free_electrons": {"with_the_dopant": {"fermi_level_above_the_conduction_edge_eV": 0.26, "fermi_level_above_the_valence_edge_eV": 1.02, "optical_mass_in_electron_masses": 0.361, "unscreened_plasma_energy_eV": 1.87}, "undoped_in_a_uniform_background": {"gap_change_eV": -0.01, "fermi_level_above_the_conduction_edge_eV": 0.26, "optical_mass_in_electron_masses": 0.36, "unscreened_plasma_energy_eV": 1.88}, "undoped_with_rigid_bands": {"fermi_level_above_the_conduction_edge_eV": 0.26, "optical_mass_in_electron_masses": 0.36, "unscreened_plasma_energy_eV": 1.87, "states_at_the_fermi_level_per_eV_cm3": 6.4e+21}, "rigid_bands'_change_with_spin_orbit_coupling": {"fermi_level's_depth_eV": 0.0, "optical_mass_percent": 0}}, "band_at_the_fermi_surface": {"slope_over_the_undoped_band's": 1.0, "at_each_pair_of_k_points": [1.0, 1.0, 1.0, 1.0], "with_only_the_seven_nearest_put_down_to_the_array": 1.0, "with_the_array's_own_slowing": 0.99, "weight_kept_percent": 98, "on_the_dopant_percent": 5.2, "mostly_in_its_shell": "s", "on_the_replaced_atom_when_undoped_percent": 1.9}, "scattering_potential_for_electrons_eV_ang3": 23.0}, "TASK, a meta-GGA made for band gaps": {"k_mesh": "6×6×6, through Γ", "spin": "It was run without spin.", "outcome": "Each dopant gives 1 free electron to the host's conduction band, or 9.2×10²⁰ cm⁻³.", "undoped_gap_eV": 1.024, "gap_change_eV": -0.033, "conduction_edge": {"shift_eV": -0.083, "weight_kept_percent": 98, "on_the_dopant_percent": 4.9}, "valence_edge": {"shift_eV": -0.05, "weight_kept_percent": 99, "on_the_dopant_percent": 3.9}, "free_electrons": {"with_the_dopant": {"fermi_level_above_the_conduction_edge_eV": 0.269, "fermi_level_above_the_valence_edge_eV": 1.26, "optical_mass_in_electron_masses": 0.351, "unscreened_plasma_energy_eV": 1.9}, "undoped_in_a_uniform_background": {"gap_change_eV": -0.021, "fermi_level_above_the_conduction_edge_eV": 0.27, "optical_mass_in_electron_masses": 0.349, "unscreened_plasma_energy_eV": 1.9}, "undoped_with_rigid_bands": {"fermi_level_above_the_conduction_edge_eV": 0.27, "optical_mass_in_electron_masses": 0.35, "unscreened_plasma_energy_eV": 1.9, "states_at_the_fermi_level_per_eV_cm3": 6.2e+21}}, "band_at_the_fermi_surface": {"slope_over_the_undoped_band's": 1.0, "at_each_pair_of_k_points": [1.0, 1.0, 1.0, 1.0], "with_only_the_seven_nearest_put_down_to_the_array": 1.0, "with_the_array's_own_slowing": 0.98, "weight_kept_percent": 98, "on_the_dopant_percent": 5.3, "mostly_in_its_shell": "s", "on_the_replaced_atom_when_undoped_percent": 1.9}, "scattering_potential_for_electrons_eV_ang3": 29.0}, "LAK, a meta-GGA made for gaps and bonding": {"k_mesh": "6×6×6, through Γ", "spin": "It was run without spin.", "outcome": "Each dopant gives 1 free electron to the host's conduction band, or 9.2×10²⁰ cm⁻³.", "undoped_gap_eV": 1.136, "gap_change_eV": -0.024, "conduction_edge": {"shift_eV": -0.07, "weight_kept_percent": 98, "on_the_dopant_percent": 5.2}, "valence_edge": {"shift_eV": -0.046, "weight_kept_percent": 99, "on_the_dopant_percent": 3.9}, "free_electrons": {"with_the_dopant": {"fermi_level_above_the_conduction_edge_eV": 0.254, "fermi_level_above_the_valence_edge_eV": 1.367, "optical_mass_in_electron_masses": 0.377, "unscreened_plasma_energy_eV": 1.83}, "undoped_in_a_uniform_background": {"gap_change_eV": -0.005, "fermi_level_above_the_conduction_edge_eV": 0.255, "optical_mass_in_electron_masses": 0.377, "unscreened_plasma_energy_eV": 1.83}, "undoped_with_rigid_bands": {"fermi_level_above_the_conduction_edge_eV": 0.255, "optical_mass_in_electron_masses": 0.377, "unscreened_plasma_energy_eV": 1.83, "states_at_the_fermi_level_per_eV_cm3": 6.6e+21}}, "band_at_the_fermi_surface": {"slope_over_the_undoped_band's": 1.0, "at_each_pair_of_k_points": [1.0, 1.0, 1.0, 1.0], "with_only_the_seven_nearest_put_down_to_the_array": 1.0, "with_the_array's_own_slowing": 0.98, "weight_kept_percent": 98, "on_the_dopant_percent": 5.6, "mostly_in_its_shell": "s", "on_the_replaced_atom_when_undoped_percent": 1.9}, "scattering_potential_for_electrons_eV_ang3": 24.0}, "agreement": "The methods agree on the number of free carriers. At the undoped lattice the gap narrows in HSE06, r²SCAN, TASK and LAK. Against the rigid bands', the optical mass changes by no more than 8% in HSE06, r²SCAN, TASK and LAK."}, "repeat_in_a_second_code": {"method": "This case was drawn to be run in PBEsol in both VASP and Quantum ESPRESSO 7.5 (PseudoDojo's norm-conserving potentials, at 90 Ry), on the same structure and k-points. That tests the programs and potentials, and not the functional or our unfolding, since both take VASP's weights. Nor are these strains predictions, as the atoms aren't at rest in PBEsol.", "gap_change_eV": {"VASP": -0.016, "Quantum ESPRESSO": -0.016}, "conduction_band's_slope_over_the_undoped_one's": {"VASP": 1.0, "Quantum ESPRESSO": 0.999, "difference_percent": 0}, "scattering_potential_for_electrons_eV_ang3": {"VASP": 22, "Quantum ESPRESSO": 23, "difference_percent": 5}, "linear_strain_over_the_dopants'_density_ang3": {"VASP": 2.94, "Quantum ESPRESSO": 2.89, "difference_percent": -2}}, "run_times": ["PBEsol bands of the doped cell in Quantum ESPRESSO (54 atoms): 391 s on 32 vCPUs (Intel Xeon).", "PBEsol bands of the undoped cell in Quantum ESPRESSO (54 atoms): 617 s on 32 vCPUs (AMD EPYC)."]}